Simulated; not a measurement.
{"formula": "Na2SrZn2O4", "space_group": "C2/m", "property": "orbital make-up of the electronic states", "method": {"name": "r²SCAN, with Löwdin's projections of the states", "program": "our DFT code", "known_error": "In our tests on 61 crystals, our DFT code and VASP agreed within 0.05 eV on a centre and 1 point on a share nine times in ten, but another choice of orbitals often changes a share by 10 to 60% of itself, and typically moves a centre by 0.1 eV, or by 0.3 for an early metal's d and 0.7 for a metal's p."}, "notes": ["Our DFT code projects the states on free atoms' orbitals, made orthogonal by Löwdin's method, and our own script averages over energy, so counts and shares are approximate.", "A shell's centre is the mean energy of the middle 80% of its filled states, over all its element's atoms, and its marks are the means around their 10% and 90% points. Its count includes its share of the bonds, so a formally empty shell has one too.", "What a shell has below the lowest energy that is counted, as in the 2s bands of N, O and F, is left out, so its count can be short.", "In our tests against measurement (in arXiv:1505.05245 and arXiv:2007.11150), r²SCAN put the d states of Zn and Cd 1.6 to 3.2 eV too high.", "Energies are from the valence-band top, and states are counted down to −12 eV, or −17 for Zn 3d. A shell may have gaps between its marks, so its centre is a mean and needn't be a level. Weight in a distant band can pull a mark far out, and the centre too.", "The shares of the highest filled and the lowest empty state are means over any states that are degenerate with them. Those within 0.3 eV can differ, since a flatter band nearby can outweigh that state.", "The empty d shell of Sr is projected on for the shares, and not for the counts.", "The d shell of Sr is wide enough to take in part of the neighbours' states, so its weight in the filled states can be too high.", "The remaining notes are on the crystal's structure and ground state.", "The gap of an oxide of Zn, Cd, In or tetravalent Sn in r²SCAN is often half the real one."], "caution": "Some of these results are doubtful; see the notes after them.", "values": {"filled_shells": {"Zn 3d": {"electrons_per_atom": 9.9, "centre_eV": -5.02, "lower_mark_eV": -5.5, "upper_mark_eV": -3.2}, "O 2p": {"electrons_per_atom": 5.3, "centre_eV": -1.61, "lower_mark_eV": -4.4, "upper_mark_eV": -0.3}}, "shares_within_0.3_eV_of_the_valence_band_top_percent": {"O 2p": 86, "Zn 3d": 10, "Sr 4d": 1, "the rest": 3}, "shares_within_0.3_eV_of_the_conduction_band_bottom_percent": {"O 2p": 12, "Zn 3d": 3, "Sr 4d": 1, "the rest": 84}, "shares_of_the_highest_filled_state_percent": {"O 2p": 85, "Zn 3d": 12, "the rest": 3}, "shares_of_the_lowest_empty_state_percent": {"O 2p": 8, "Zn 3d": 3, "Sr 4d": 1, "the rest": 87}}, "structure": {"cell": {"a": 11.215, "b": 3.436, "c": 8.399, "beta": 126.31}, "sites": [["Na", "4i", 0.1781, 0, 0.7886], ["Sr", "2a", 0, 0, 0], ["Zn", "4i", 0.3694, 0, 0.6229], ["O", "4i", 0.2316, 0, 0.3412], ["O", "4i", 0.4336, 0, 0.149]], "relaxed_in": "r²SCAN", "starting_structure": "a calculated one from the Alexandria database"}, "ground_state": {"method": "r²SCAN", "program": "our DFT code", "energy_above_hull_meV_per_atom": 47, "magnetic_order": "none"}, "notes_on_the_results": {"notes": ["The rest of the states lies in shells that aren't named, such as most elements' outer s, or in no orbital, as between the atoms. At the conduction-band bottom it is so large that the named shells are a poor description. Most metals' empty p shells aren't projected on, so their neighbours' counts and shares take in part of that weight."]}, "run_times": {"this_property": ["Our DFT code, r²SCAN single point with density of states, 2 runs (9 atoms, 8×8×8 k-mesh, 18×18×18 k-mesh for the density of states): 57 to 84 s each on 16 vCPUs (Intel Xeon).", "Of these, the runs added for the analysis of the shells (methods run: r²SCAN) used 15 vCPU-minutes.", "Of these, the runs added for the analysis of the band edges (methods run: r²SCAN) used 22 vCPU-minutes.", "A calculation may also rest on runs that weren't added for it."]}}